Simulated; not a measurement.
{"formula": "NiH6I2", "space_group": "C2/m", "property": "band gap", "method": {"name": "HSE06, without phonons or spin–orbit coupling, but for the values that name the coupling", "program": "dft", "known_error": "In our tests on eight compounds of Cr, Fe, Co or Ni without moments, HSE06's gap was always wider than the measured one, by 0.5 to 2.3 eV, about as much as it lay above plain r²SCAN's."}, "notes": ["HSE06's band edges were sought on its k-mesh, at points where the ground state's bands lie at or near their edges, and where its own levels pointed to a narrower gap. So a place that symmetry doesn't fix is usually taken from those bands, and is only rough.", "The change that spin–orbit coupling makes to the gap is from HSE06 made self-consistent with it.", "Coordinates of k are in the reciprocal axes of the conventional cell."], "values": {"band_gap_eV": 2.37, "gap_type": "indirect", "valence_top_at": "zone-boundary point k = (0, 0, 0.5)", "conduction_bottom_at": "near k = (0.46, 0, −0.24)", "least_direct_gap_eV": 2.67, "least_direct_gap_at": "near k = (0.5, 0.03, 0.21)", "band_gap_with_spin_orbit_eV": 2.38, "least_direct_gap_with_spin_orbit_eV": 2.63}, "structure": {"cell": {"a": 5.858, "b": 15.369, "c": 3.647, "beta": 90.78}, "sites": [["Ni", "2a", 0, 0, 0], ["H", "4i", 0.4358, 0, 1.0017], ["H", "8j", 0.0351, 0.3097, 0.086], ["I", "4h", 0, 0.1102, 0.5]], "relaxed_in": "r²SCAN+rVV10", "starting_structure": "a calculated one from the Alexandria database"}, "ground_state": {"method": "r²SCAN+rVV10", "program": "dft", "energy_above_hull_meV_per_atom": 96, "band_gap_eV": 0.67, "band_gap_with_spin_orbit_eV": 0.66, "magnetic_order": "none"}, "run_times": {"this_property": ["HSE06 single point with band energies, 2 runs (9 atoms): 10 s (32 k-points, bands at 2 k-points) and 35 s (105 k-points, bands at 12 k-points) on 16 vCPUs (Intel Xeon).", "HSE06+SOC single point with band energies (9 atoms, 32 k-points, bands at 2 k-points): 71 s on 16 vCPUs (Intel Xeon).", "Together these used 31 vCPU-minutes."]}}